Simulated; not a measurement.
{"formula": "ScRuAl3", "space_group": "Pm-3m", "property": "relaxed structure and formation energy", "method": {"name": "r²SCAN", "program": "dft", "known_error": "On alloys and other crystals with few anions or none in our tests, it missed measured formation enthalpies by 0.05 eV per atom and volumes by 1.5% on average. Its competing phases and elements may have used any of our builds. Put on one zero, their energies agreed within 0.13 meV per atom in nine of ten, but about one magnetic run in fifty ended in another state."}, "notes": ["A learned potential took the relaxation's first steps, and DFT finished it. No distortion of lower symmetry was looked for, except any that an order of spins or orbitals brings, so the crystal may be unstable against one.", "The hull is built from a list of measured and predicted phases of these elements, in the same method. Most of those were relaxed by a learned potential and then loosely by DFT, which in a few left the potential's cell as it was.", "In our tests the cohesive energies of 22 transition metals missed by 0.4 eV per atom on average, and a compound carries its elements' errors in proportion.", "The states at the Fermi level are averaged over about 0.1 eV.", "A label such as Al1 counts that element's sites, in the structure's order.", "The formation energy is relative to hcp Sc (ferromagnetic in r²SCAN, unlike the real metal; the moments lower that metal by about 40 meV per Sc atom), hcp Ru and fcc Al.", "Our list of phases has no other structure of this formula, so none was compared."], "structure": {"cell": {"a": 6.231}, "sites": [["Sc", "3c", 0, 0.5, 0.5], ["Ru", "3d", 0.5, 0, 0], ["Al", "1b", 0.5, 0.5, 0.5], ["Al", "8g", 0.218, 0.218, 0.218]], "relaxed_in": "r²SCAN", "before_relaxation": {"source": "a calculated one from the Alexandria database", "space_group": "Pm-3m", "cell": {"a": 6.259}, "sites": [["Sc", "3c", 0, 0.5, 0.5], ["Ru", "3d", 0.5, 0, 0], ["Al", "1b", 0.5, 0.5, 0.5], ["Al", "8g", 0.2181, 0.2181, 0.2181]]}}, "values": {"formation_energy_eV_per_atom": -0.687, "energy_above_hull_meV_per_atom": 6, "cohesive_energy_eV_per_atom": 4.91, "band_gap_eV": 0.0, "states_at_fermi_level_per_eV_per_atom": 0.28, "unenhanced_sommerfeld_coefficient_mJ_per_K2_per_mol_of_atoms": 0.67, "density_g_per_cm3": 4.67, "volume_Å3_per_atom": 16.13, "magnetic_order": "none", "dimensions_of_bonding": 3, "is_polar": false, "nearest_neighbours_Å": {"Ru–Al": 2.6, "Al–Al": 2.72, "Sc–Al": 2.83}, "neighbours": {"Sc": "10 Al (8 at 2.83 and 2 at 3.12 Å) and 4 Ru at 3.12 Å", "Ru": "8 Al at 2.60 Å and 4 Sc at 3.12 Å [cuboctahedron]", "Al1": "8 Al at 3.04 Å and 6 Sc at 3.12 Å", "Al2": "3 Ru at 2.60 Å, 4 Al (3 at 2.72 and 1 at 3.04 Å) and 3 Sc at 2.83 Å"}, "lowest_mixture_of_other_formulas": [{"formula": "RuAl2", "space_group": "Fddd", "share_of_atoms": 0.4, "formation_energy_eV_per_atom": -0.769, "structure_is_from": "the Materials Project"}, {"formula": "Sc2RuAl3", "space_group": "P6_3/mmc", "share_of_atoms": 0.4, "formation_energy_eV_per_atom": -0.698, "structure_is_from": "the Materials Project"}, {"formula": "ScAl2", "space_group": "Fd-3m", "share_of_atoms": 0.2, "formation_energy_eV_per_atom": -0.53, "structure_is_from": "the Materials Project"}], "energy_above_that_mixture_meV_per_atom": 6}, "notes_on_the_results": {"notes": ["The relaxed crystal is itself among the listed phases, one from Alexandria.", "No lower state came from starting with parallel or opposed spins.", "Its electrons could fill whole bands, but these overlap the next by at least 1.39 eV."]}, "run_times": {"relaxation_and_ground_state": ["The learned potential PET-MAD, first guess at the structure, which DFT may not use (15 atoms): 9 s on 4 vCPUs (Intel Xeon).", "r²SCAN single point, 7 runs (15 atoms): from 8 s (128 k-points, light settings) to 16 s (128 k-points, spin-polarised, light settings) on 4 vCPUs (AMD EPYC), summing to 85 s.", "r²SCAN single point, 2 runs (30 atoms, spin-polarised, light settings): 13 s (4×4×4 k-mesh) and 17 s (64 k-points) on 16 vCPUs (AMD EPYC).", "r²SCAN relaxation (15 atoms, 256 k-points, 5 steps): 8 s on 16 vCPUs (AMD EPYC).", "r²SCAN single point with band energies (15 atoms, 256 k-points, bands at 44 k-points): 22 s on 4 vCPUs (AMD EPYC).", "Together these used 18 vCPU-minutes."]}}